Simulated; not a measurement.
{"formula": "Sc2ZrFe", "space_group": "Cmcm", "property": "electric field gradients and quadrupole couplings", "method": {"name": "r²SCAN", "program": "dft", "known_error": "In our tests on 74 crystals, none a known magnet or with a U, 83 quadrupole couplings lay typically 10% from the measured ones, but small ones can be far off, and in four salts with nearly degenerate d orbitals Fe's Mössbauer splittings were mostly 1.6 to 3 times too large."}, "notes": ["The gradients are for atoms at rest. Vzz is the tensor's principal value of largest size. A coupling is the size of eQVzz/h, for the isotope's tabulated quadrupole moment Q (Stone, IAEA, INDC(NDS)-0833, 2021).", "The gradients are those of the magnetic state, whose order, uneven filling of the orbitals or slight distortion can give a site a gradient or an asymmetry that the structure's symmetry forbids. Where it makes a site's atoms differ, the largest is given. An NQR line leaves out the hyperfine field of that order, which would split it.", "The remaining notes are on the crystal's structure and ground state.", "r²SCAN puts the magnetic metals Cr, Fe and Co too low in energy beside many of their compounds, so one that has been made can seem unstable, most of all where that element is among its competing phases.", "r²SCAN can give a metal moments that are too large, or that the real one lacks, and can choose the wrong order."], "caution": "Some of these results are doubtful; see the notes after them.", "structure": {"cell": {"a": 3.442, "b": 11.131, "c": 8.571}, "sites": [["Sc", "8f", 0, 0.1391, 0.0634], ["Zr", "4c", 0, 0.4335, 0.25], ["Fe", "4c", 0, 0.761, 0.25]], "relaxed_in": "r²SCAN", "starting_structure": "a calculated one from the Alexandria database"}, "values": {"sites": {"Sc": {"Vzz_1e21_V_per_m2": -0.92, "asymmetry": 0.91, "Vzz_axis": "at 48° to its shortest bond (to Fe)", "isotope": "45Sc", "quadrupole_coupling_size_MHz": 4.87, "highest_NQR_line_MHz": 0.952}, "Zr": {"Vzz_1e21_V_per_m2": -5.08, "asymmetry": 0.8, "isotope": "91Zr", "quadrupole_coupling_size_MHz": 21.6, "highest_NQR_line_MHz": 5.91}, "Fe": {"Vzz_1e21_V_per_m2": 1.57, "asymmetry": 0.16}}}, "ground_state": {"method": "r²SCAN", "program": "dft", "energy_above_hull_meV_per_atom": 96, "magnetic_order": "antiferromagnetic"}, "notes_on_the_results": {"notes": ["At Zr and Fe, a coarser mesh of k-points may change the gradient by up to a quarter, or by 0.04 × 10²¹ V/m² where it is small.", "Where the asymmetry is near 1, Vzz's sign and axis say little."]}, "run_times": {"this_property": ["r²SCAN single point with electric field gradients, 2 runs (8 atoms, spin-polarised): 1.9 min (1,176 k-points) and 4.7 min (2,430 k-points) on 16 vCPUs (AMD EPYC)."]}}